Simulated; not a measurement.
{"formula": "LiAg3F4", "space_group": "Pmn2_1", "property": "spin–orbit splittings at the band edges", "method": {"name": "r²SCAN with spin–orbit coupling", "program": "dft", "known_error": "In our tests on 11 semiconductors with no atom heavier than tellurium, r²SCAN's split-off energies were typically 5% under the measured ones (in Carrier and Wei, arXiv:cond-mat/0403409), while its gaps are usually too narrow, and its spin splittings have had only one test against measurement (Sakano et al., arXiv:1205.3005)."}, "notes": ["The bands, and so the gap, were made self-consistent with spin–orbit coupling, with no atom moved.", "Coordinates of k are in the reciprocal axes of the conventional cell.", "The remaining notes are on the crystal's structure and ground state.", "r²SCAN puts Cu's and Ag's filled d levels too high, so such a compound's gap is typically 1 to 2 eV too narrow, and can close."], "structure": {"cell": {"a": 6.944, "b": 6.857, "c": 5.02}, "sites": [["Li", "2a", 0, 0.2087, 0], ["Ag", "2a", 0, 0.8489, 0.4219], ["Ag", "4b", 0.1999, 0.6818, 0.9538], ["F", "2a", 0, 0.1784, 0.3694], ["F", "2a", 0, 0.9548, 0.8873], ["F", "4b", 0.2238, 0.3499, 0.9411]], "relaxed_in": "r²SCAN", "starting_structure": "a calculated one from the Alexandria database"}, "values": {"r²SCAN_gap_without_the_coupling_eV": 1.0, "r²SCAN_gap_with_the_coupling_eV": 0.93, "valence_top_at": "near k = (0.25, 0, 0.5)", "conduction_bottom_at": "Γ", "valence_spin_splitting_meV": 0, "conduction_spin_splitting_meV": 0, "conduction_spin_splitting_coefficient_α_eV_Å": "under 0.05"}, "ground_state": {"method": "r²SCAN", "program": "dft", "energy_above_hull_meV_per_atom": 73, "magnetic_order": "none"}, "notes_on_the_results": {"notes": ["Without the coupling, neither edge is a threefold level that lies clear of the other bands, so no split-off energy is given.", "Spins at the valence edge: the band's two branches lie within 1 meV of each other. The edge is a valley away from the k-points at which time reversal makes them meet, so it has no linear coefficient.", "Spins at the conduction edge: the band's two branches lie within 1 meV of each other. Near Γ they have no splitting that is linear in k, or one with a coefficient under 0.05 eV Å."]}, "run_times": {"this_property": ["r²SCAN+SOC single point with band energies (16 atoms, 48 k-points, with a search for the band edges over many further k-points): 68 s on 16 vCPUs (Intel Xeon)."]}}